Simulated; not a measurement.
{"formula": "MgRu2Sn", "space_group": "P4/mmm", "property": "optical response and colour of a metal", "method": {"name": "r²SCAN", "program": "dft", "known_error": "In our tests on 21 metals, its reflectance near 633 nm missed the measured one by 4 percentage points in the median, but by 19 to 28 in copper, TiN and AuAl₂, and in an earlier test by 38 in VN."}, "notes": ["The spectrum is that of independent particles, without local fields or spin–orbit coupling. The free electrons' damping isn't calculated, but taken as 0.1 eV. The transitions between bands are smeared by 0.1 eV, and their lifetimes, which would smooth peaks and dips, are left out.", "A reflectance is a flat surface's at normal incidence, and the colour is that of its mirror reflection in daylight. They and ε are means over polarisations. The film is free-standing and has that mean ε, and the sunlight is AM1.5G. The sphere is far smaller than the wavelength, and a value for a range is a mean over photon energy. The dip is the lowest clear local minimum from 390 to 750 nm, and its place is only rough.", "These are the figures of the magnetic order that is given, and can change much with that order. The plasma energy and colour can be far off if the moments are false.", "The lowest plasmon is taken as the first energy at which ε₁ rises through zero with an ε₂ under 2, or under 5 if that zero is sharp. The strongest peak of energy loss can lie far higher. Over 8 eV ε₁ often grazes zero, so the plasmon can be many eV wide, and another zero could have counted. Its energy hasn't been tested against measurement."], "caution": "The crystal's structure or ground state is in some doubt; see the notes after the results.", "structure": {"cell": {"a": 4.42, "c": 3.193}, "sites": [["Mg", "1a", 0, 0, 0], ["Ru", "2e", 0, 0.5, 0.5], ["Sn", "1c", 0.5, 0.5, 0]], "relaxed_in": "r²SCAN", "starting_structure": "a calculated one from the Open Quantum Materials Database"}, "values": {"unscreened_plasma_energy_of_free_electrons_eV": 6.06, "polarisation_of_plasmon_and_onset": "none, as they are those of the mean ε", "lowest_plasmon_eV": 19.24, "interband_onset_eV": null, "reflectance_percent": {"450 nm": 50, "550 nm": 42, "633 nm": 32, "650 nm": 32}, "permittivity_at_633_nm": {"ε1": 3.6, "ε2": 8.1}, "dip_in_reflectance": {"wavelength_nm": 660, "reflectance_percent": 32}, "interband_ε2": {"0.5 eV": 48, "0.75 eV": 17, "1 eV": 9.9, "1.25 eV": 6.5, "1.5 eV": 4.9, "2 eV": 8.1, "3 eV": 12, "5 eV": 6.8}, "colour_CIELAB": {"L*": 70, "a*": -6, "b*": -10, "C*": 11}, "sunlight_absorbed_by_an_opaque_piece_percent": 39, "daylight_through_a_10_nm_film_percent": 34, "width_of_hyperbolic_range_eV": 0.0, "absorption_of_a_small_sphere_in_water_um2_per_um3": {"400 to 700 nm": 17, "700 to 1350 nm": 11}, "mean_interband_ε2_from_800_to_2500_nm": 14}, "ground_state": {"method": "r²SCAN", "program": "dft", "energy_above_hull_meV_per_atom": 80, "magnetic_order": "ferromagnetic", "kind_of_order_is_decided_in_this_method": false}, "notes_on_the_results": {"notes": ["The free electrons' plasma energy is 6.06 eV (6.0 across c and 6.1 along c). The mean ε₁ first rises through zero at 1.78 eV, but with an ε₂ of 6.5 that is too damped to count as a plasmon. The lowest zero that is sharp, or has little loss, is the plasmon at 19.24 eV.", "Up to 8 eV, the mean ε₂ of the transitions between bands has local peaks of 17 at 2.5 eV and 8.5 at 6.0 eV. It is already over 1 at 0.3 eV, the lowest energy that is looked at, so no onset is given. A clear window, in which it stays under 1 just above the plasmon, is looked for only where the plasmon lies under 5 eV.", "At 633 nm, depending on the polarisation, it reflects 36% across c and 26% along c, a contrast of 9 points by the unrounded values.", "Between 0.5 and 5 eV, a small sphere of it in water absorbs with its most prominent peak at 1.64 eV, where its cross-section for each volume is 32 μm² per μm³ and ε is −3.5 + 4.1i for the polarisation that absorbs most. By 5 eV that cross-section has risen further, to 45. The sphere's plasmon needs ε₁ near −3.5 and a small ε₂.", "From 6.88 eV to 8 eV, the highest that is looked at, ε₁ is negative for one polarisation and positive for another, and that is the widest of several such stretches. But to count as hyperbolic it has to be larger in size than ε₂ in both, and no such range is 0.05 eV wide. Within that stretch it comes nearest at 7.61 eV, where ε is 1.1 + 6.9i across c and −1.0 + 7.0i along c.", "The remaining notes are on the crystal's structure and ground state.", "Another structure of this formula, one from the Materials Project in space group Fm-3m, lies 38 meV per atom below the crystal.", "The magnetic order is undecided, since the lowest states are too close to rank with confidence. DFT often gives a metal weak moments that the real one lacks, so this one's may not be real.", "Spin–orbit coupling takes the ground state's largest spin moment from 0.18 to 0.10 μB."]}, "run_times": {"this_property": ["r²SCAN single point with independent-particle optics (4 atoms, 3,328 k-points, 832-point k-mesh for the optics, 59 bands, k·p interpolation between the k-points, spin-polarised): 1.7 min on 4 vCPUs (Intel Xeon)."]}}